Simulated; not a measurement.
{"formula": "Sr2Ag4In3", "space_group": "Cmce", "property": "optical response and colour of a metal", "method": {"name": "r²SCAN", "program": "dft", "known_error": "In our tests on 21 metals, its reflectance near 633 nm missed the measured one by 4 percentage points in the median, but by 19 to 28 in copper, TiN and AuAl₂, and in an earlier test by 38 in VN."}, "notes": ["The spectrum is that of independent particles, without local fields or spin–orbit coupling. The free electrons' damping isn't calculated, but taken as 0.1 eV. The transitions between bands are smeared by 0.1 eV, and their lifetimes, which would smooth peaks and dips, are left out.", "A reflectance is a flat surface's at normal incidence, and the colour is that of its mirror reflection in daylight. They and ε are means over polarisations. The film is free-standing and has that mean ε, and the sunlight is AM1.5G. The sphere is far smaller than the wavelength, and a value for a range is a mean over photon energy.", "r²SCAN puts the filled d bands of Ag too high, so any transitions from them begin too low, in a true metal by some tenths of an eV.", "The lowest plasmon is taken as the first energy at which ε₁ rises through zero with an ε₂ under 2, or under 5 if that zero is sharp. The strongest peak of energy loss can lie far higher. Over 8 eV ε₁ often grazes zero, so the plasmon can be many eV wide, and another zero could have counted. Its energy hasn't been tested against measurement."], "values": {"unscreened_plasma_energy_of_free_electrons_eV": 4.23, "least_unscreened_plasma_energy_over_polarisations_eV": 4.03, "polarisation_of_plasmon_and_onset": "none, as they are those of the mean ε", "lowest_plasmon_eV": 9.54, "interband_onset_eV": null, "reflectance_percent": {"450 nm": 64, "550 nm": 70, "633 nm": 73, "650 nm": 73}, "permittivity_at_633_nm": {"ε1": -15, "ε2": 13}, "interband_ε2": {"0.5 eV": 105, "0.75 eV": 67, "1 eV": 41, "1.25 eV": 32, "1.5 eV": 20, "2 eV": 12, "3 eV": 5.1, "5 eV": 3.9}, "plasmonic_quality_−ε1/ε2_at_633_nm": 1.1, "colour_CIELAB": {"L*": 87, "a*": 0, "b*": 5, "C*": 5}, "sunlight_absorbed_by_an_opaque_piece_percent": 26, "daylight_through_a_10_nm_film_percent": 34, "width_of_hyperbolic_range_eV": 0.0, "absorption_of_a_small_sphere_in_water_um2_per_um3": {"400 to 700 nm": 26, "700 to 1350 nm": 3.6}, "mean_interband_ε2_from_800_to_2500_nm": 49}, "structure": {"cell": {"a": 6.303, "b": 17.454, "c": 8.012}, "sites": [["Sr", "8f", 0, 0.1019, 0.4027], ["Ag", "8e", 0.25, 0.4275, 0.25], ["Ag", "8f", 0, 0.1668, 0.0086], ["In", "4a", 0, 0, 0], ["In", "8e", 0.25, 0.2619, 0.25]], "relaxed_in": "r²SCAN", "starting_structure": "a calculated one from the Alexandria database"}, "ground_state": {"method": "r²SCAN", "program": "dft", "energy_above_hull_meV_per_atom": 64, "magnetic_order": "none"}, "notes_on_the_results": {"notes": ["The free electrons' plasma energy is 4.23 eV (4.2 along a, 4.0 along b and 4.5 along c). With the transitions between bands, the lowest plasmon lies at 9.54 eV, where the mean ε₁ rises through zero and ε₂, with the free electrons' part, is 1.2.", "The mean ε₂ of the transitions between bands is already over 1 at 0.3 eV, the lowest energy that is looked at, so no onset is given. A clear window, in which it stays under 1 just above the plasmon, is looked for only where the plasmon lies under 5 eV.", "At 633 nm, by axis, ε is −19 + 15i along a, −10 + 13i along b and −15 + 11i along c. Depending on the polarisation, it reflects 78% along a, 67% along b and 76% along c, a contrast of 11 points.", "The absorption of a small sphere of it in water has no strong, clear peak between 0.5 and 5 eV, but rises to 100 μm² per μm³ by 5 eV. The sphere's plasmon needs ε₁ near −3.5 and a small ε₂."]}, "run_times": {"this_property": ["r²SCAN single point with independent-particle optics (18 atoms, 144 k-points, 279 bands, k·p interpolation between the k-points): 3.0 min on 16 vCPUs (Intel Xeon)."]}}